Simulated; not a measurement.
{"series": "Loss of L from Cr(CO)5L as a neutral molecule, in the gas", "what_changes": "the ligand L", "about": "These values are gathered from the members' own records, and the series may have further members that aren't given here. A pair of members is compared in the methods that have both. The methods disagree on it if two put it in opposite orders, each by more than any stated margin, and it's otherwise too close to tell if one is within that margin. Signs are counted likewise. A percentage is null where the mean size is within the margin. Agreement between methods doesn't show that they're right.", "quantities": [{"quantity": "the reaction's enthalpy at 298 K, in kJ/mol", "methods_and_checks": ["Single points, in Gaussian bases, on PBE0-D3(BJ) structures, with shared vibrational and spin–orbit terms. CCSD(T) is in a triple-zeta basis, with MP2's correction to quadruple zeta. A member may never have been made. The check that follows covers only the members that are marked as within it. On 25 measured binding enthalpies of neutral ligands (mostly CO on transition metals, and amines and ethers on group 13), ωB97M-V is off by a mean of 13 kJ/mol (12%), and misses the marks that were set beforehand."], "members": [{"member": "Cr(C2H4)(CO)5 (L = C2H4, ethylene)", "note": "It's within the check. The DFT code warned of Cr(C2H4)(CO)5 in CCSD(T) (failed full ci check), so that method's value is less sure.", "ωB97M-V": 110.7, "PBE0-D3(BJ)": 116.2, "r²SCAN-D4": 120.7, "ωB97M(2)": 138.0, "CCSD(T)": 126.0}, {"member": "Cr(vtms)(CO)5 (L = vtms, vinyltrimethylsilane)", "note": "It's within the check. The DFT code warned of Cr(vtms)(CO)5 in CCSD(T) (failed full ci check), so that method's value is less sure.", "ωB97M-V": 112.3, "PBE0-D3(BJ)": 116.2, "r²SCAN-D4": 121.4, "ωB97M(2)": 143.7, "CCSD(T)": 132.0}, {"member": "Cr(C2Me2)(CO)5 (L = C2Me2, 2-butyne)", "note": "It's within the check. The DFT code warned of Cr(C2Me2)(CO)5 in CCSD(T) (failed full ci check), so that method's value is less sure. ", "ωB97M-V": 96.2, "PBE0-D3(BJ)": 103.3, "r²SCAN-D4": 105.5, "ωB97M(2)": 119.5, "CCSD(T)": 109.7}, {"member": "Cr(CO)6 (L = CO, carbonyl)", "note": "It's within the check.", "ωB97M-V": 162.0, "PBE0-D3(BJ)": 184.5, "r²SCAN-D4": 187.8, "ωB97M(2)": 188.8, "CCSD(T)": 177.6}, {"member": "Cr(CO)5(N2) (L = N2, dinitrogen)", "note": "It's within the check.", "ωB97M-V": 78.9, "PBE0-D3(BJ)": 93.9, "r²SCAN-D4": 100.2, "ωB97M(2)": 100.4, "CCSD(T)": 91.9}, {"member": "Cr(CO)5(CNMe) (L = CNMe, methyl isocyanide)", "note": "It's within the check. The DFT code warned of Cr(CO)5(CNMe) in CCSD(T) (failed full ci check), so that method's value is less sure.", "ωB97M-V": 175.6, "PBE0-D3(BJ)": 198.2, "r²SCAN-D4": 199.0, "ωB97M(2)": 207.7, "CCSD(T)": 197.2}, {"member": "Cr(CO)5(PF3) (L = PF3, trifluorophosphine)", "note": "It's within the check.", "ωB97M-V": 161.5, "PBE0-D3(BJ)": 174.6, "r²SCAN-D4": 172.5, "ωB97M(2)": 188.4, "CCSD(T)": 178.3}, {"member": "Cr(CO)5(PH3) (L = PH3, phosphine)", "note": "It's within the check. The DFT code warned of Cr(CO)5(PH3) in CCSD(T) (failed full ci check), so that method's value is less sure.", "ωB97M-V": 138.7, "PBE0-D3(BJ)": 155.9, "r²SCAN-D4": 149.9, "ωB97M(2)": 169.7, "CCSD(T)": 155.8}, {"member": "Cr(CO)5(PMe3) (L = PMe3, trimethylphosphine)", "note": "It's within the check. The DFT code warned of Cr(CO)5(PMe3) in CCSD(T) (failed full ci check), so that method's value is less sure.", "ωB97M-V": 193.3, "PBE0-D3(BJ)": 213.8, "r²SCAN-D4": 210.1, "ωB97M(2)": 228.9, "CCSD(T)": 214.9}, {"member": "Cr(CO)5(PEt3) (L = PEt3, triethylphosphine)", "note": "It's within the check. The DFT code warned of Cr(CO)5(PEt3) in CCSD(T) (failed full ci check), so that method's value is less sure.", "ωB97M-V": 202.4, "PBE0-D3(BJ)": 221.8, "r²SCAN-D4": 217.5, "ωB97M(2)": 238.6, "CCSD(T)": 224.3}, {"member": "Cr(CO)5(NH3) (L = NH3, ammine)", "note": "It's within the check. The DFT code warned of Cr(CO)5(NH3) in CCSD(T) (failed full ci check), so that method's value is less sure.", "ωB97M-V": 112.0, "PBE0-D3(BJ)": 120.7, "r²SCAN-D4": 124.5, "ωB97M(2)": 133.0, "CCSD(T)": 125.6}, {"member": "Cr(CO)5(NMe3) (L = NMe3, trimethylamine)", "note": "It's within the check. The DFT code warned of Cr(CO)5(NMe3) in CCSD(T) (failed full ci check), so that method's value is less sure.", "ωB97M-V": 120.4, "PBE0-D3(BJ)": 123.0, "r²SCAN-D4": 129.0, "ωB97M(2)": 148.4, "CCSD(T)": 143.6}, {"member": "Cr(CO)5(py) (L = py, pyridine)", "note": "It's within the check.", "ωB97M-V": 129.5, "PBE0-D3(BJ)": 138.3, "r²SCAN-D4": 144.2, "ωB97M(2)": 157.3, "CCSD(T)": 150.5}, {"member": "Cr(CO)5(NCMe) (L = NCMe, acetonitrile)", "note": "It's within the check. The DFT code warned of Cr(CO)5(NCMe) in CCSD(T) (failed full ci check), so that method's value is less sure.", "ωB97M-V": 116.7, "PBE0-D3(BJ)": 129.4, "r²SCAN-D4": 133.3, "ωB97M(2)": 141.5, "CCSD(T)": 133.4}, {"member": "Cr(CO)5(OH2) (L = OH2, aqua)", "note": "It's within the check. In PBE0-D3(BJ), Cr(CO)5(OH2) keeps 1 stray imaginary mode, of up to 50i cm⁻¹, which pushing the atoms that way didn't remove.", "ωB97M-V": 70.4, "PBE0-D3(BJ)": 72.0, "r²SCAN-D4": 79.4, "ωB97M(2)": 83.6, "CCSD(T)": 78.0}, {"member": "Cr(CO)5(thf) (L = thf, tetrahydrofuran)", "note": "It's within the check. The DFT code warned of Cr(CO)5(thf) in CCSD(T) (failed full ci check), so that method's value is less sure.", "ωB97M-V": 96.3, "PBE0-D3(BJ)": 96.3, "r²SCAN-D4": 103.5, "ωB97M(2)": 115.6, "CCSD(T)": 111.8}, {"member": "Cr(CO)5(SMe2) (L = SMe2, dimethyl sulfide)", "note": "It's within the check. The DFT code warned of Cr(CO)5(SMe2) in CCSD(T) (failed full ci check), so that method's value is less sure.", "ωB97M-V": 130.4, "PBE0-D3(BJ)": 143.4, "r²SCAN-D4": 143.6, "ωB97M(2)": 159.9, "CCSD(T)": 148.4}], "agreement": {"margin": 4.0, "all methods": {"on_each_member's_sign": {"agree": 17, "disagree": 0}, "on_each_pair's_order": {"agree": 125, "disagree": 3, "too_close_to_tell": 8}}, "PBE0-D3(BJ) against ωB97M-V": {"on_each_member's_sign": {"agree": 17, "disagree": 0}, "on_each_pair's_order": {"agree": 127, "disagree": 0, "too_close_to_tell": 9}, "mean_difference": 11.4, "mean_absolute_difference_as_percent_of_the_mean_size": 8.8, "mean_absolute_difference_in_changes_between_members_as_percent_of_their_mean_size": 19.9}, "r²SCAN-D4 against ωB97M-V": {"on_each_member's_sign": {"agree": 17, "disagree": 0}, "on_each_pair's_order": {"agree": 128, "disagree": 0, "too_close_to_tell": 8}, "mean_difference": 13.8, "mean_absolute_difference_as_percent_of_the_mean_size": 10.6, "mean_absolute_difference_in_changes_between_members_as_percent_of_their_mean_size": 14.0}, "ωB97M(2) against ωB97M-V": {"on_each_member's_sign": {"agree": 17, "disagree": 0}, "on_each_pair's_order": {"agree": 127, "disagree": 0, "too_close_to_tell": 9}, "mean_difference": 26.8, "mean_absolute_difference_as_percent_of_the_mean_size": 20.6, "mean_absolute_difference_in_changes_between_members_as_percent_of_their_mean_size": 15.4}, "CCSD(T) against ωB97M-V": {"on_each_member's_sign": {"agree": 17, "disagree": 0}, "on_each_pair's_order": {"agree": 128, "disagree": 0, "too_close_to_tell": 8}, "mean_difference": 17.2, "mean_absolute_difference_as_percent_of_the_mean_size": 13.2, "mean_absolute_difference_in_changes_between_members_as_percent_of_their_mean_size": 10.6}}}, {"quantity": "the length of the bond that breaks, in Å", "methods_and_checks": ["Relaxed in PBE0-D3(BJ), in the DFT code. On 33 measured gas-phase bond lengths, PBE0-D3(BJ) is off by a mean of 0.009 Å (0.5%), and passes the marks that were set beforehand."], "members": [{"member": "Cr(CO)6 (L = CO, carbonyl)", "PBE0-D3(BJ)": 1.891}, {"member": "Cr(CO)5(N2) (L = N2, dinitrogen)", "PBE0-D3(BJ)": 1.973}, {"member": "Cr(CO)5(CNMe) (L = CNMe, methyl isocyanide)", "PBE0-D3(BJ)": 1.949}, {"member": "Cr(CO)5(PF3) (L = PF3, trifluorophosphine)", "PBE0-D3(BJ)": 2.204}, {"member": "Cr(CO)5(PH3) (L = PH3, phosphine)", "PBE0-D3(BJ)": 2.313}, {"member": "Cr(CO)5(PMe3) (L = PMe3, trimethylphosphine)", "PBE0-D3(BJ)": 2.339}, {"member": "Cr(CO)5(PEt3) (L = PEt3, triethylphosphine)", "PBE0-D3(BJ)": 2.353}, {"member": "Cr(CO)5(NH3) (L = NH3, ammine)", "PBE0-D3(BJ)": 2.197}, {"member": "Cr(CO)5(NMe3) (L = NMe3, trimethylamine)", "PBE0-D3(BJ)": 2.273}, {"member": "Cr(CO)5(py) (L = py, pyridine)", "PBE0-D3(BJ)": 2.153}, {"member": "Cr(CO)5(NCMe) (L = NCMe, acetonitrile)", "PBE0-D3(BJ)": 2.026}, {"member": "Cr(CO)5(OH2) (L = OH2, aqua)", "PBE0-D3(BJ)": 2.221}, {"member": "Cr(CO)5(thf) (L = thf, tetrahydrofuran)", "PBE0-D3(BJ)": 2.174}, {"member": "Cr(CO)5(SMe2) (L = SMe2, dimethyl sulfide)", "PBE0-D3(BJ)": 2.405}]}]}